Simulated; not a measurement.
{"property": "capture of carriers at a defect's level", "host": "polar orthorhombic HfO₂", "formula": "HfO2", "space_group": "Pca2_1", "defect": "a vacancy of O", "symbol": "v_O", "level": "(+1/0)", "lies_on": "site 2 of O's 2 kinds (4 Hf at a mean 2.18 Å in the crystal)", "series": ["Capture at the levels of v_O in polar orthorhombic HfO₂", "Capture at the (+1/0) level of v_O in polar orthorhombic HfO₂, alone and with a neighbouring defect", "Capture at the (+1/0) level of defects on a site of O in polar orthorhombic HfO₂", "Capture at the (+1/0) level of a vacancy on an anion's site, in several hosts"], "method": "Every value is calculated by DFT, and not measured, in our plane-wave PAW DFT code. Each is under its method's name: the screened hybrid HSE06; DD-r²SCAN, which is r²SCAN with a share of 1/ε∞ = 0.212 of unscreened exact exchange; the middle-range hybrid HISS; or plain r²SCAN, whose gap is too narrow. The cell has 144 sites, on r²SCAN's lattice, with one mean-value k-point and smooth cutoffs centred on 510 eV (HSE06 and HISS) and 540 eV (DD-r²SCAN and r²SCAN). Each charge's start came from a search of many sites, shapes and spins in r²SCAN and HSE06, on an earlier build. HSE06 relaxed those starts. To find two states that a downhill path joins, one charge's structure is then given the other charge and relaxed. Each method relaxed both states at those spins, and followed each along the line through the minima, with closed shells kept unpolarised. Lower electronic states were searched for at both minima's structures, and not at the other points. The points take a looser SCF tolerance than the default, which moved a test's energy by under 0.2 meV. Where the carrier leaves its orbital on the defect, the difference of the two curves is extended as a straight line. Levels have Kumagai and Oba's correction (Phys. Rev. B 89, 195205), and count from that method's own band edges. The ions beyond the cell are added, as a second vibration that a point charge displaces, to the relaxation energies, Huang–Rhys factors, light, barriers and cross-sections. Cross-sections follow Alkauskas, Yan and Van de Walle (Phys. Rev. B 90, 075202), on each method's anharmonic curves. All take HSE06's electron–phonon coupling with the bands within 26 meV of the edge, uncorrected for the cell's charge, and a point charge's Sommerfeld factor at HSE06's harmonic mean mass. That analysis is by our own code. There is no spin–orbit coupling, dispersion term, vibrational entropy or narrowing of the gap by vibrations.", "lab_check": {"result": "This kind missed most of the marks that were set before it was compared with measurements. Only its levels passed. The figures are HSE06's, mostly for Si, Ge and GaN, and no gate oxide or silicon nitride was checked.", "levels": "Passed in HSE06 and DD-r²SCAN, and missed in the other two. 55 of 57 were found, and missed by 0.13 eV on average (10% of the gap), and by up to 0.67. DD-r²SCAN's missed by 0.13, HISS's by 0.18 and r²SCAN's by 0.28. Differences within a host missed by 0.14 eV, which is 90% of their mean size, though those over 0.2 eV had the right sign in 93% of pairs. The only three in oxides (Ga₂O₃ and ZnO) were all about 0.4 eV too shallow (34 to 71% of their depth). HSE06's gaps of GaN and AlN are 8% too narrow, and the other hybrids' 5 to 16% too wide. Oxides' gaps may be further off.", "relaxation_energies": "Missed. 20 were too large by 0.17 eV on average (53% of the measured mean), as an offset and not a factor, and the other hybrids' were larger still. In GaN about 0.07 eV of that comes from how the measured ones are defined. Changes within a host were good to 28%, and those over 0.1 eV had the right sign in 96% of pairs. Ten phonon energies were 37% too low, largely as they leave out the ions beyond the cell.", "light": "Missed. All 16 energies were too low, by 0.45 eV on average (17%; DD-r²SCAN's missed by 12% and HISS's by 11%) and by up to 1.3 in ZnO, though changes over 0.2 eV within a host all had the right sign. Ten widths in GaN were within 11% on average, but their order was unreliable.", "cross_sections": "Missed badly. 30 of 44 got a value. The 16 that release under three times their relaxation energy were off by a median factor of 10, and by up to 10⁵. The other 14 were off by a median factor of about 6,000, and by up to 10¹⁰ or more, nearly all too low, as were all 7 at attractive centres.", "barriers": "Missed. The cross-sections' own had a value for only 11, which missed by 0.02 eV on average, or as much as their size. Of the 16 classical barriers on the curves, 8 were under 0.1 eV, and the rest were 0.12 to 2.3 eV. So a high barrier or a small cross-section here doesn't show that the real capture is slow."}, "known_error": "A random sample, of 69 levels of 25 defects, was repeated in HSE06 in a cell about twice as large, at one k-point. In gaps over 2 eV the levels moved by 0.3% of the gap on average, the relaxation energies by 1.5% of their mean and the barriers by 5% of theirs. In narrower gaps those were 1.3%, 7% and 27%, the last mostly in a few cases. Cross-sections typically moved under twofold, but at worst by over 10⁵ (in Ge). By the later, fuller set of those repeats, about one in nine distances between the minima, and one in seven Huang–Rhys factors, moved by 10% or more. Searching 26 crossings in all coordinates changed their barriers by about 20% of their mean, and lowered 5 by over 0.1 eV. In a small cell, VASP's HSE06 repeated 172 sums of the two relaxation energies to 0.3% of their mean in the wider gaps, and to 0.5% in the narrower. In one more it ended in another electronic state, and was 55% higher. A barrier that rests on an extended curve is rough. Searching 61 defects again, with three times the random moves, found a lower state at 7 of their 183 stable charges (4%).", "definitions": "Q is the mass-weighted distance along the straight line from the higher charge's minimum (x = 0) to the lower's (x = 1). A charge's relaxation energy is its energy at the other's structure above its own minimum. Its phonon energy is from the cell's curvature along Q about that minimum, and its Huang–Rhys factor counts the phonons in its relaxation. A barrier on the curves is the least classical energy at which the two states meet, with the carrier at its band's edge. Tunnelling or a crossing off the line can make a real activation energy far lower, and a repulsive centre's field adds to it. Marcus's is (released − λ)²/4λ, for the mean relaxation energy λ, where the two are within twofold. A capture is inverted if it releases more than the final charge's relaxation energy. Light's energies are vertical ones, between the level and that band's edge. They're given where they lie in the gap and both charges keep the carrier on the defect, and don't show that it glows. A width is at half height, for a Gaussian. It takes one vibration along the line for all those in the cell, and so is narrower than they would give wherever soft and stiff ones both take part. A cross-section is for direct capture by many phonons alone, into one final structure, and is the coefficient over √(3kT/m), with the density-of-states mass. It leaves out capture through excited or hydrogen-like states, other vibrations, Auger capture and light, so a real one can be far larger. The carrier is taken to be in its band, though many oxides trap holes by themselves. A host's atom between the sites, with an empty site beside it, has sometimes just swung aside by about 1 Å, with its bonds whole. A small v is a vacancy.", "notes_with_values_in_HSE06_unless_they_name_another_method": ["Some of these results are doubtful; see the notes after them."], "band_gap_eV": {"HSE06": 6.09, "DD-r²SCAN": 6.88, "HISS": 6.97, "r²SCAN": 4.94}, "level_above_valence_band_eV": {"HSE06": 3.85, "DD-r²SCAN": 4.33, "HISS": 4.52, "r²SCAN": 3.1}, "distance_between_the_minima_u½Å": {"HSE06": 3.2, "DD-r²SCAN": 3.18, "HISS": 3.2, "r²SCAN": 3.14}, "longest_move_of_an_atom_Å": {"HSE06": 0.11, "DD-r²SCAN": 0.11, "HISS": 0.11, "r²SCAN": 0.11}, "part_of_each_relaxation_energy_from_ions_beyond_the_cell_eV": 0.29, "states": [{"charge": 1, "net_spin_μB": 1, "structure_in_HSE06": "A 4-fold site of O is empty.", "relaxation_energy_eV": {"HSE06": 1.04, "DD-r²SCAN": 1.06, "HISS": 1.11, "r²SCAN": 0.97}, "phonon_energy_meV": {"HSE06": 24, "DD-r²SCAN": 25, "HISS": 26, "r²SCAN": 24}, "Huang_Rhys_factor": {"HSE06": 34.0, "DD-r²SCAN": 34.0, "HISS": 36.0, "r²SCAN": 32.0}}, {"charge": 0, "net_spin_μB": 0, "structure_in_HSE06": "A 4-fold site of O is empty.", "relaxation_energy_eV": {"HSE06": 1.02, "DD-r²SCAN": 1.04, "HISS": 1.09, "r²SCAN": 0.94}, "phonon_energy_meV": {"HSE06": 25, "DD-r²SCAN": 26, "HISS": 26, "r²SCAN": 24}, "Huang_Rhys_factor": {"HSE06": 33.0, "DD-r²SCAN": 33.0, "HISS": 34.0, "r²SCAN": 30.0}}], "electron_capture": {"reaction": "v_O(+1) + e⁻ → v_O(0)", "centre": "attractive", "energy_released_eV": {"HSE06": 2.24, "DD-r²SCAN": 2.55, "HISS": 2.45, "r²SCAN": 1.84}, "Marcus's_barrier_eV": {"HSE06": 0.35, "DD-r²SCAN": 0.53, "HISS": 0.42, "r²SCAN": 0.2}, "emitted_light_eV": {"HSE06": 1.22, "DD-r²SCAN": 1.51, "HISS": 1.36, "r²SCAN": 0.89}, "its_width_at_0_K_eV": {"HSE06": 0.47, "DD-r²SCAN": 0.48, "HISS": 0.49, "r²SCAN": 0.46}, "absorbed_light_that_frees_the_carrier_eV": {"HSE06": 3.28, "DD-r²SCAN": 3.61, "HISS": 3.56, "r²SCAN": 2.81}, "doubts_on_the_cross_section": "With the coupling at v_O(+1) instead, HSE06 gives 7.7e-19 cm². An attractive centre often captures much faster through its hydrogen-like states.", "direct_multiphonon_cross_section_at_300_K_cm²": {"HSE06": 8.4e-18, "DD-r²SCAN": 1.1e-19, "HISS": 1.6e-18, "r²SCAN": 3.7e-16}, "its_range_among_the_hybrids_in_decades": 1.9, "in_HSE06": {"coupling_eV_per_u½Å": 0.019, "coupling_taken_at": "v_O(0)", "Sommerfeld_factor_at_300_K": 10.0, "coefficient_at_300_K_cm³_per_s": 7.1e-11, "cross_section_cm²": {"150 K": 2.3e-18, "450 K": 3.3e-17}, "its_activation_energy_near_300_K_eV": 0.08}}, "hole_capture": {"reaction": "v_O(0) + h⁺ → v_O(+1)", "centre": "neutral", "energy_released_eV": {"HSE06": 3.85, "DD-r²SCAN": 4.33, "HISS": 4.52, "r²SCAN": 3.1}, "barrier_on_the_curves_eV": {"DD-r²SCAN": "over 2.5", "HISS": "over 2.5"}, "Marcus's_barrier_eV": {"HSE06": 1.93, "DD-r²SCAN": "over 2.5", "HISS": "over 2.5", "r²SCAN": 1.2}, "emitted_light_eV": {"HSE06": 2.81, "DD-r²SCAN": 3.27, "HISS": 3.41, "r²SCAN": 2.13}, "its_width_at_0_K_eV": {"HSE06": 0.48, "DD-r²SCAN": 0.49, "HISS": 0.5, "r²SCAN": 0.47}, "absorbed_light_that_frees_the_carrier_eV": {"HSE06": 4.87, "DD-r²SCAN": 5.37, "HISS": 5.61, "r²SCAN": 4.05}, "doubts_on_the_cross_section": "In HSE06 the capture releases over three times its relaxation energy, where one vibration gives far too little, and other routes usually take over.", "direct_multiphonon_cross_section_at_300_K_cm²": {"HSE06": "under 1e-24", "DD-r²SCAN": "under 1e-24", "HISS": "under 1e-24", "r²SCAN": "under 1e-24"}, "in_HSE06": {"coupling_eV_per_u½Å": 0.01, "coupling_taken_at": "v_O(+1)", "Sommerfeld_factor_at_300_K": 1.0}}, "agreement_between_methods": {"the_level_lies": {"in the gap's upper half": "HSE06, DD-r²SCAN, HISS and r²SCAN"}, "the_lower_barrier_on_the_curves_is": {"the electron's": "HSE06, DD-r²SCAN, HISS and r²SCAN"}, "the_electron's_capture_is": {"inverted": "HSE06, DD-r²SCAN, HISS and r²SCAN"}, "the_hole's_capture_is": {"inverted": "HSE06, DD-r²SCAN, HISS and r²SCAN"}, "range_of_λ_among_the_hybrids_as_percent_of_its_mean": 6}, "atoms_in_HSE06": {"orbital_that_takes_the_carrier": "By Löwdin's projections at x = 0.5 and one k-point, which can make like atoms differ, it has 26% on Hf2 (mostly d), 21% on Hf1 (mostly d), 16% on Hf3 (mostly d) and 13% on Hf4 (mostly d), and 2% on the half of the atoms that is furthest from the defect.", "bonds_and_near_distances_that_change_most_Å_from_+1_to_0": ["Hf1–Hf4 4.060 → 3.886", "Hf2–Hf4 3.720 → 3.547", "Hf3–Hf1 3.640 → 3.470", "Hf1–Hf2 3.56 → 3.39", "Hf1–O8 2.070 → 2.161", "O4–Hf6 2.394 → 2.306", "Hf2–O7 2.111 → 2.187", "Hf4–O10 2.056 → 2.125", "O9–Hf3 1.994 → 2.054", "Hf5–O2 2.332 → 2.283"], "shortest_distances_between_a_vacancy's_neighbours_Å": ["Hf–Hf 3.49 → 3.35 (3.41 in the perfect crystal)", "Hf–Hf 3.56 → 3.39 (3.46 in the perfect crystal)", "Hf–Hf 3.64 → 3.47 (3.52 in the perfect crystal)", "Hf–Hf 3.64 → 3.48 (3.46 in the perfect crystal)", "Hf–Hf 3.72 → 3.55 (3.52 in the perfect crystal)", "Hf–Hf 4.06 → 3.89 (3.90 in the perfect crystal)"], "columns": "atom | place at x = 0, in Å from the defect's middle | move to x = 1, in Å | moments at x = 0 and 1, in μB | Bader charges likewise", "nearest_atoms": ["Hf1 | -1.43 1.01 -1.29 | 0.07 -0.06 0.04 | 0.21 0.00 | 2.61 2.50", "Hf4 | 1.65 1.07 1.35 | -0.06 -0.07 -0.07 | 0.10 0.00 | 2.72 2.64", "O1 | 0.19 0.02 -2.38 | 0.00 0.00 -0.07 | 0.03 0.00 | -1.43 -1.42", "O2 | 0.18 -0.01 2.39 | -0.01 0.01 0.07 | 0.03 0.00 | -1.43 -1.42", "O3 | 0.67 -2.29 0.55 | 0.02 -0.04 0.02 | 0.04 0.00 | -1.42 -1.40", "O4 | 2.49 -0.30 0.01 | 0.08 -0.05 0.00 | 0.02 0.00 | -1.42 -1.41", "O5 | -2.58 -0.40 0.00 | -0.04 0.01 0.00 | 0.03 0.00 | -1.43 -1.41", "O6 | 0.67 2.59 0.49 | 0.02 0.04 0.03 | 0.01 0.00 | -1.40 -1.40", "O7 | -0.52 -2.36 3.09 | 0.01 0.00 0.00 | 0.01 0.00 | -1.38 -1.38", "Hf5 | -1.40 0.99 3.78 | 0.00 -0.01 0.01 | 0.00 0.00 | 2.78 2.78", "O8 | -3.13 1.97 -1.98 | 0.00 -0.01 0.02 | 0.01 0.00 | -1.37 -1.38", "O10 | 2.14 2.00 3.12 | -0.04 -0.02 -0.02 | 0.00 0.00 | -1.38 -1.38", "Hf6 | 4.20 -1.38 1.29 | 0.00 0.01 -0.01 | 0.00 0.00 | 2.78 2.78"]}, "curves_in_HSE06": {"columns": "x | Q in u½Å | the cell's energy in eV above its own minimum, of v_O(+1) | of v_O(0). Brackets mark a point that the curve leaves out, as one charge's electrons are changing their state there or before it, and a dash one that wasn't obtained.", "points": ["-1.94 | -6.21 | 2.560 | (4.738)", "-1.40 | -4.49 | 1.389 | (3.550)", "-0.91 | -2.92 | 0.595 | 2.425", "-0.44 | -1.40 | 0.138 | 1.442", "0.00 | 0.00 | 0.000 | 0.724", "0.25 | 0.80 | 0.046 | 0.414", "0.50 | 1.60 | 0.186 | 0.187", "0.75 | 2.40 | 0.420 | 0.047", "1.00 | 3.20 | 0.749 | 0.000", "1.43 | 4.58 | 1.542 | 0.146", "1.87 | 5.98 | 2.647 | 0.608", "2.31 | 7.39 | 4.060 | 1.408", "2.76 | 8.84 | 5.835 | 2.608"]}, "host_crystal": {"primitive_cell_Å": ["0.0000 5.0301 0.0000", "0.0000 0.0000 5.0588", "5.2461 0.0000 0.0000"], "supercell_matrix": [[-2, 1, -1], [1, -2, -1], [-1, -2, 1]], "nearest_image_Å": 12.4, "means_over_directions_in_r²SCAN": {"optical_permittivity": 4.71, "static_permittivity": 21.6, "mean_longitudinal_optical_phonon_meV": 81}, "masses_of_one_band_and_valley_in_HSE06": {"electron": {"density_of_states": 1.9, "harmonic_mean": 1.8}, "hole": {"density_of_states": 3.5, "harmonic_mean": 1.9}}}, "notes_on_the_results": {"notes_with_values_in_HSE06_unless_they_name_another_method": ["This v_O(+1) lies 0.03 eV above the lowest that was found at that charge, which lies on site 1 of O's 2 kinds (3 Hf at a mean 2.10 Å in the crystal). The level between the two charges' lowest states, which needs a change of site, is at 3.88 eV from the valence band's edge.", "When the lowest v_O(+1) was given an electron, it relaxed to a state 0.26 eV above the lowest v_O(0), which lies on site 2 of O's 2 kinds (4 Hf at a mean 2.18 Å in the crystal)."]}, "run_times": ["HSE06 relaxation and search for lower electronic states in our DFT code (143 atoms): 28 s on one H100.", "HSE06 relaxation and search for lower electronic states in our DFT code, 3 runs (143 atoms): 31 to 33 s each on one H200.", "HSE06 in our DFT code: both charges' relaxations, the points of both curves, and the searches for lower electronic states (143 atoms): 223 s on one H200.", "HSE06 relaxation of the perfect supercell, and band edges in the primitive cell, in our DFT code (144 atoms): 20 s on one H200.", "HSE06 electron–phonon couplings with the band edges in our DFT code (143 atoms): 167 s on one H200.", "DD-r²SCAN in our DFT code: both charges' relaxations, the points of both curves, and the searches for lower electronic states (143 atoms): 308 s on one H200.", "DD-r²SCAN relaxation of the perfect supercell, and band edges in the primitive cell, in our DFT code (144 atoms): 23 s on one H200.", "HISS in our DFT code: both charges' relaxations, the points of both curves, and the searches for lower electronic states (143 atoms): 256 s on one H200.", "HISS relaxation of the perfect supercell, and band edges in the primitive cell, in our DFT code (144 atoms): 46 s on one H200.", "r²SCAN in our DFT code: both charges' relaxations, the points of both curves, and the searches for lower electronic states (143 atoms): 1,321 s on 32 vCPUs (AMD EPYC).", "r²SCAN relaxation of the perfect supercell, and band edges in the primitive cell, in our DFT code (144 atoms): 34 s on 32 vCPUs (AMD EPYC)."]}